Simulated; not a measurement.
{"formula": "NH4BPO4F", "space_group": "P2_13", "property": "Seebeck coefficient against doping and temperature", "of": {"carriers": "electrons"}, "method": {"name": "Boltzmann equation at a constant relaxation time, on r²SCAN's bands with spin–orbit coupling", "program": "The DFT code and BoltzTraP2 26.3.1", "known_error": "In our only tests with gaps over 1 eV in r²SCAN, on three oxides and TiCoSb, whose gaps reach 2.2 eV, it fell short of all 14 measured coefficients, typically by a third."}, "notes": ["BoltzTraP2 interpolated the bands from 21 k-points that symmetry leaves distinct, and misses further points near the edges by about 2 meV.", "Each mass is that of one parabolic band with as many electrons and the same conductivity or Seebeck coefficient.", "While one sign of carrier conducts, the coefficient depends on how the relaxation time changes with energy, and not on its length. The second set of values has scattering in proportion to the density of states, which in doped crystals missed measurements by more, nearly always falling short, and sometimes had the wrong sign.", "The highest power factor is sought among the dopings of 10¹⁷ to 10²¹ per cm³ that give the coefficient the carriers' own sign, and leave the Fermi level within 0.5 eV of the gap.", "Doping only moves the Fermi level in the static crystal's bands, which is crude at 10²¹ per cm³. Phonon drag and polarons are left out, and whether the crystal can be so doped or so heated isn't calculated.", "The remaining notes are on the crystal's structure and ground state.", "The gap in r²SCAN is typically 20 to 30% too narrow, by our tests."], "caution": "Some of these results are doubtful; see the notes after them.", "structure": {"cell": {"a": 7.619}, "sites": [["N", "4a", 0.1187, 0.1187, 0.1187], ["H", "4a", 0.1959, 0.1959, 0.1959], ["H", "12b", -0.0104, 0.151, 0.1424], ["B", "4a", 0.3828, 0.3828, 0.3828], ["P", "4a", 0.8524, 0.8524, 0.8524], ["O", "4a", 0.7391, 0.7391, 0.7391], ["O", "12b", 0.0475, 0.7949, 0.8643], ["F", "4a", 0.4888, 0.4888, 0.4888]], "relaxed_in": "r²SCAN", "starting_structure": "a measured one from the Crystallography Open Database"}, "values": {"net_doping_per_cm3": [1e+18, 1e+19, 1e+20, 1e+21], "seebeck_coefficient_microvolt_per_K": {"300 K": [-420, -227, -75, null], "600 K": [-509, -312, -136, null], "900 K": [-563, -366, -180, null]}, "seebeck_coefficient_with_scattering_by_density_of_states_microvolt_per_K": {"300 K": [-373, -186, -48, null], "600 K": [-461, -266, -98, null], "900 K": [-514, -318, -138, null]}, "conductivity_over_relaxation_time_1e18_per_ohm_m_s": {"300 K": [0.05, 0.5, 4.8, null], "600 K": [0.049, 0.48, 4.7, null], "900 K": [0.048, 0.48, 4.7, null]}, "fermi_level_above_the_conduction_band_bottom_eV": {"300 K": [-0.06, 0.01, 0.13, null], "600 K": [-0.18, -0.05, 0.12, null], "900 K": [-0.31, -0.13, 0.09, null]}, "conductivity_mass_in_electron_masses": {"300 K": [0.57, 0.57, 0.59, null], "600 K": [0.58, 0.58, 0.6, null], "900 K": [0.59, 0.59, 0.6, null]}, "seebeck_mass_in_electron_masses": {"300 K": [0.56, 0.56, 0.56, null], "600 K": [0.56, 0.56, 0.57, null], "900 K": [0.57, 0.57, 0.58, null]}, "highest_power_factor_over_relaxation_time_1e10_W_per_m_K2_s": {"300 K": 3.1, "600 K": 8.8, "900 K": 16}, "doping_at_that_power_factor_per_cm3": {"300 K": 3e+19, "600 K": 1e+20, "900 K": 2e+20}, "seebeck_coefficient_at_that_power_factor_microvolt_per_K": {"300 K": -138, "600 K": -122, "900 K": -128}, "gap_of_these_bands_eV": 6.61}, "ground_state": {"method": "r²SCAN", "program": "dft", "energy_above_hull_meV_per_atom": 0, "magnetic_order": "none"}, "notes_on_the_results": {"notes": ["The bands have a gap of 6.61 eV, against a gap of 6.62 eV without spin–orbit coupling.", "Within 0.3 eV of their bottom, the conduction bands have minima at Γ (one valley).", "A null Seebeck coefficient at one doping is where the Fermi level would lie over 0.5 eV beyond the gap, which wasn't calculated."]}, "run_times": {"this_property": ["r²SCAN+SOC single point with band energies, 2 runs (48 atoms, 3×3×3 k-mesh): 22 s (bands at 11 k-points) and 46 s (bands at 38 k-points) on 16 vCPUs (AMD EPYC).", "BoltzTraP2, band interpolation and Boltzmann transport (48 atoms, 28 bands, 21 irreducible k-points): 5 s on 4 vCPUs (Intel Xeon).", "BoltzTraP2, band interpolation and search for valleys (48 atoms, 28 bands, 21 irreducible k-points): 2 s on 4 vCPUs (Intel Xeon).", "Together these used 19 vCPU-minutes."]}}